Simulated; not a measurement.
{"formula": "MgO", "crystal": "MgO", "space_group": "Fm-3m", "property": "how much a point defect lowers the lattice thermal conductivity", "of": {"defect": "As on Mg's site", "site": "4a (0, 0, 0)", "charge": 0, "unpaired_electrons": 1, "guest's_distance_from_that_site_in_r²SCAN_Å": 0.0, "masses_amu": {"As": 74.9, "Mg": 24.3}, "1e20_per_cm3_as_percent_of_the_atoms": 0.092}, "series": ["Defects on Mg's site in MgO, at a charge of 0, as scatterers of heat", "As on Mg's site in MgO, at each charge, as a scatterer of heat", "As on Mg's site in different crystals, at a charge of 0, as a scatterer of heat"], "method": {"programs": "VASP 6.6.1 for the forces, phono3py 4.13 for three-phonon scattering and the Boltzmann equation, FourPhonon 1.3 for four-phonon scattering, and our own scripts for the sum over the three lowest branches, isotope scattering (by Tamura's formula), relaxations, force constants and T-matrix", "steps": ["The defect's spin and starting structure were taken from a separate search of ours in VASP, among several structures. By that search's energies in r²SCAN, set against HSE06's band edges, this is its stable charge for Fermi levels from 5.37 to 5.76 eV above the valence-band top, in a gap of 6.54 eV.", "It was relaxed in r²SCAN in supercells of 64 and 216 sites, and from r²SCAN's structure in HSE06 and in PBEsol in 64, each at that method's own lattice constants, with its spin held. Since one k-point can distort a defect in the small supercell, r²SCAN relaxed it there with 4 symmetric ones, and the force that one alone then leaves was taken out of the other two methods' relaxations. Its distances and stretching constants are given for the large supercell in r²SCAN, and for the small one in the other two. ", "In each of those, force constants were calculated for the guest and its first neighbours, and for any far-moved or spin-bearing atoms and their neighbours, by moves of ±0.02 Å, with symmetry used for equivalent atoms. In r²SCAN's small supercell that was done for the nearest 19 atoms, out to about the second neighbours, and every method takes the outer ones' part from there. HSE06 and PBEsol take the change from the small supercell to the large one from r²SCAN. Further out, to about 8 Å, the change in the force constants comes from the defect's strain and the pure crystal's third-order constants.", "Each phonon's rate of scattering is the T-matrix's, which holds to all orders for one defect in an endless crystal (after Mingo and others, 2010). It's averaged over the defect's orientations, multiplied by the concentration, and added to the phonon's other rates. A rate that is given for a frequency is a weighted mean over the phonons within about 12% of it, each scaled to it as the fourth power (or within about 20% and as the square, for the pure crystal's). So near a sharp resonance it can be far from the rate at that very frequency. Mass and bonds interfere, so their separate parts don't add up to the whole. A resonance here is a frequency at which one scattering channel's phase shift rises through an odd multiple of π/2, where that channel scatters as strongly as it can. It may be sharp or very broad, and is counted only if the shift goes on by at least 0.1π before it falls back. The shifts are found with the crystal's spectrum smoothed over about 0.2% of its highest frequency, so a resonance that needs a sharper feature of that spectrum, such as a flat band's edge, isn't counted. In 200 tests on coarser grids of frequencies and wavevectors, 96% gave the same result within 3%. In the others the lowest resonance moved by up to 60%, or was found on only one grid.", "The pure crystal was relaxed in each method, at 0 K and with no thermal expansion. HSE06's was relaxed in r²SCAN with the hybrid's change in the forces and stress added, as found in a supercell of 64 atoms.", "Its harmonic force constants come from moving each atom by ±0.02 Å, in r²SCAN in a supercell of 216 atoms. HSE06's and PBEsol's are those, plus the method's own difference from r²SCAN in 64 atoms. Each supercell has one k-point, away from Γ, and a cutoff of 420 eV. The dipoles' long-range part has VASP's Born charges in PBEsol, and the electronic permittivity in r²SCAN from our DFT code. It's multiplied by 1.01 in HSE06 and 0.92 in PBEsol, as fitted to their distant force constants.", "Its third- and fourth-order constants were fitted to the forces in small, randomly shaken supercells, in r²SCAN and in PBEsol. HSE06 has no fit of its own. It takes r²SCAN's, with the third order multiplied by 0.98, the ratio of the two methods' cubic forces in one shaken supercell.", "The conductivity is the lattice's alone, with three-phonon, four-phonon and natural isotope scattering, and is a mean over directions unless one is named. Relaxation times were summed over a mesh of 29,791 wavevectors, except in the three lowest branches, which our own script summed over 6,000 distinct ones that crowd towards Γ. There the three- and four-phonon rates are interpolated, with the three-phonon ones near Γ calculated on meshes two and four times as fine. For longer waves than were calculated, both are taken to fall as the square of the frequency. What the full solution of the Boltzmann equation adds to the relaxation times' result was taken from a mesh of 9,261 wavevectors, and the tunnelling between branches was added."], "known_error": "This method missed our pass mark against measurements at 300 K. For 11 impurities that give few free carriers, r²SCAN's added thermal resistivity is typically off by a factor of 1.6, either way, where the mark was 1.5. The worst three are off by 2.5 to 3, and the conductivity itself typically by 22%. Of 21 pairs of their samples that differ clearly, 15 are in the right order. A twelfth impurity gave no result. No oxide is in that check. The change in the force constants is cut off beyond the nearest atoms, in every method alike. Against r²SCAN's own forces for a frozen sound wave, on ten dopants, that put the bonds' part of the scattering off by about 10% in the middle of the acoustic band, and by a typical factor of 1.5 (2.7 at worst) at the lowest frequencies tested, either way. Against published calculations of 12 defects, r²SCAN's added resistivity is within 40% for nine. For three shallow dopants it's about two to four times smaller than theirs, which we haven't explained."}, "results": {"r²SCAN": {"mean_conductivity_at_300_K_W_per_m_K": {"pure": 50.4, "1e17 per cm³": 50.3, "1e18 per cm³": 49.9, "1e19 per cm³": 46.9, "1e20 per cm³": 32.8, "1e21 per cm³": 12.7}, "defects_per_cm3_that_lower_it_by": {"a tenth": 1.6e+19, "half": 2.2e+20}, "with_1e20_defects_per_cm3": {"fall_at_300_K_percent": 35, "added_thermal_resistivity_at_300_K_m_K_per_kW": 11, "conductivity_at_300_K_with_part_of_the_scattering_W_per_m_K": {"the change of mass alone": 42.1, "the change of the bonds alone": 34.9}, "other_conductivities_W_per_m_K": {"at 200 K": {"pure": 81.8, "with_defects": 43.6}, "at 400 K": {"pure": 36.0, "with_defects": 26.0}, "at 600 K": {"pure": 22.3, "with_defects": 18.0}, "with boundaries that limit free paths to 20 nm, at 300 K": {"pure": 19.7, "with_defects": 15.7}, "with boundaries that limit free paths to 100 nm, at 300 K": {"pure": 32.9, "with_defects": 22.8}, "with boundaries that limit free paths to 1000 nm, at 300 K": {"pure": 44.2, "with_defects": 28.3}}, "below_which_half_of_the_heat_is_carried_by_relaxation_times_at_300_K": {"frequency_THz": {"pure": 6.9}, "free_path_nm": {"pure": 33}}, "mean_scattering_rates_of_phonons_at_300_K_per_ns": {"2 THz": {"by_the_defects": 2.6, "by_their_mass_alone": 0.5, "by_their_bonds_alone": 1.5, "in_the_pure_crystal": 55}, "3 THz": {"by_the_defects": 290, "by_their_mass_alone": 4.0, "by_their_bonds_alone": 9.2, "in_the_pure_crystal": 140}, "4 THz": {"by_the_defects": 55, "by_their_mass_alone": 28, "by_their_bonds_alone": 38, "in_the_pure_crystal": 300}, "6 THz": {"by_the_defects": 140, "by_their_mass_alone": 160, "by_their_bonds_alone": 120, "in_the_pure_crystal": 330}, "8 THz": {"by_the_defects": 130, "by_their_mass_alone": 35, "by_their_bonds_alone": 120, "in_the_pure_crystal": 370}, "12 THz": {"by_the_defects": 170, "by_their_mass_alone": 19, "by_their_bonds_alone": 160, "in_the_pure_crystal": 540}}}, "lowest_resonance": {"frequency_THz": 3.0}, "the_guest's_neighbours": [{"to": "4 O", "stretching_constant_eV_per_Å2": 1.6}, {"to": "2 O", "distance_Å": 2.41, "stretching_constant_eV_per_Å2": 3.7}], "Mg's_neighbours_in_the_pure_crystal": [{"to": "6 O", "distance_Å": 2.1, "stretching_constant_eV_per_Å2": 1.4}], "principal_stiffnesses_against_moving_that_atom_alone_eV_per_Å2": {"As": [7.6, 7.6, 18.1], "Mg in the pure crystal": [12.3, 12.3, 12.3]}}, "HSE06": {"mean_conductivity_at_300_K_W_per_m_K": {"pure": 51.2, "1e17 per cm³": 51.2, "1e18 per cm³": 50.9, "1e19 per cm³": 48.1, "1e20 per cm³": 34.5, "1e21 per cm³": 13.7}, "defects_per_cm3_that_lower_it_by": {"a tenth": 1.8e+19, "half": 2.5e+20}, "with_1e20_defects_per_cm3": {"fall_at_300_K_percent": 33, "added_thermal_resistivity_at_300_K_m_K_per_kW": 9.5, "conductivity_at_300_K_with_part_of_the_scattering_W_per_m_K": {"the change of mass alone": 42.8, "the change of the bonds alone": 37.0}, "other_conductivities_W_per_m_K": {"at 200 K": {"pure": 83.3, "with_defects": 46.6}, "at 400 K": {"pure": 36.7, "with_defects": 27.3}, "at 600 K": {"pure": 22.6, "with_defects": 18.6}, "with boundaries that limit free paths to 20 nm, at 300 K": {"pure": 19.8, "with_defects": 16.0}, "with boundaries that limit free paths to 100 nm, at 300 K": {"pure": 33.2, "with_defects": 23.6}, "with boundaries that limit free paths to 1000 nm, at 300 K": {"pure": 44.8, "with_defects": 29.7}}, "below_which_half_of_the_heat_is_carried_by_relaxation_times_at_300_K": {"frequency_THz": {"pure": 6.8}, "free_path_nm": {"pure": 34}}, "mean_scattering_rates_of_phonons_at_300_K_per_ns": {"2 THz": {"by_the_defects": 2.1, "by_their_mass_alone": 0.51, "by_their_bonds_alone": 1.0, "in_the_pure_crystal": 53}, "3 THz": {"by_the_defects": 270, "by_their_mass_alone": 4.1, "by_their_bonds_alone": 5.9, "in_the_pure_crystal": 130}, "4 THz": {"by_the_defects": 45, "by_their_mass_alone": 29, "by_their_bonds_alone": 24, "in_the_pure_crystal": 290}, "6 THz": {"by_the_defects": 110, "by_their_mass_alone": 160, "by_their_bonds_alone": 100, "in_the_pure_crystal": 330}, "8 THz": {"by_the_defects": 120, "by_their_mass_alone": 34, "by_their_bonds_alone": 110, "in_the_pure_crystal": 370}, "12 THz": {"by_the_defects": 170, "by_their_mass_alone": 20, "by_their_bonds_alone": 160, "in_the_pure_crystal": 540}}}, "lowest_resonance": {"frequency_THz": 3.1}, "the_guest's_neighbours": [{"to": "4 O", "stretching_constant_eV_per_Å2": 1.0}, {"to": "2 O", "distance_Å": 2.35, "stretching_constant_eV_per_Å2": 3.7}], "Mg's_neighbours_in_the_pure_crystal": [{"to": "6 O", "distance_Å": 2.1, "stretching_constant_eV_per_Å2": 1.3}], "principal_stiffnesses_against_moving_that_atom_alone_eV_per_Å2": {"As": [7.8, 7.8, 18.3], "Mg in the pure crystal": [12.3, 12.3, 12.3]}}, "PBEsol": {"mean_conductivity_at_300_K_W_per_m_K": {"pure": 50.5, "1e17 per cm³": 50.5, "1e18 per cm³": 50.2, "1e19 per cm³": 47.2, "1e20 per cm³": 33.1, "1e21 per cm³": 12.7}, "defects_per_cm3_that_lower_it_by": {"a tenth": 1.6e+19, "half": 2.2e+20}, "with_1e20_defects_per_cm3": {"fall_at_300_K_percent": 35, "added_thermal_resistivity_at_300_K_m_K_per_kW": 10, "conductivity_at_300_K_with_part_of_the_scattering_W_per_m_K": {"the change of mass alone": 42.1, "the change of the bonds alone": 35.1}, "other_conductivities_W_per_m_K": {"at 200 K": {"pure": 81.1, "with_defects": 43.8}, "at 400 K": {"pure": 36.2, "with_defects": 26.3}, "at 600 K": {"pure": 22.3, "with_defects": 18.0}, "with boundaries that limit free paths to 20 nm, at 300 K": {"pure": 20.0, "with_defects": 15.9}, "with boundaries that limit free paths to 100 nm, at 300 K": {"pure": 33.5, "with_defects": 23.1}, "with boundaries that limit free paths to 1000 nm, at 300 K": {"pure": 44.8, "with_defects": 28.9}}, "below_which_half_of_the_heat_is_carried_by_relaxation_times_at_300_K": {"frequency_THz": {"pure": 6.9}, "free_path_nm": {"pure": 30}}, "mean_scattering_rates_of_phonons_at_300_K_per_ns": {"2 THz": {"by_the_defects": 2.4, "by_their_mass_alone": 0.56, "by_their_bonds_alone": 1.6, "in_the_pure_crystal": 55}, "3 THz": {"by_the_defects": 53, "by_their_mass_alone": 4.5, "by_their_bonds_alone": 9.5, "in_the_pure_crystal": 150}, "4 THz": {"by_the_defects": 110, "by_their_mass_alone": 34, "by_their_bonds_alone": 35, "in_the_pure_crystal": 290}, "6 THz": {"by_the_defects": 140, "by_their_mass_alone": 140, "by_their_bonds_alone": 160, "in_the_pure_crystal": 310}, "8 THz": {"by_the_defects": 120, "by_their_mass_alone": 30, "by_their_bonds_alone": 110, "in_the_pure_crystal": 350}, "12 THz": {"by_the_defects": 170, "by_their_mass_alone": 18, "by_their_bonds_alone": 160, "in_the_pure_crystal": 550}}}, "lowest_resonance": {"frequency_THz": 3.4}, "the_guest's_neighbours": [{"to": "4 O"}, {"to": "2 O", "distance_Å": 2.34, "stretching_constant_eV_per_Å2": 3.5}], "Mg's_neighbours_in_the_pure_crystal": [{"to": "6 O", "distance_Å": 2.1, "stretching_constant_eV_per_Å2": 1.3}], "principal_stiffnesses_against_moving_that_atom_alone_eV_per_Å2": {"As": [8.4, 8.4, 16.9], "Mg in the pure crystal": [11.8, 11.8, 11.8]}}}, "structure": {"host": {"cell_in_Å": {"r²SCAN": {"a": 4.193}, "HSE06": {"a": 4.197}, "PBEsol": {"a": 4.208}}, "sites_in_r²SCAN": [["Mg", "4a", 0.0, 0.0, 0.0], ["O", "4b", 0.5, 0.5, 0.5]], "starting_structure": "a measured one from the Crystallography Open Database"}, "the_guest's_place_in_r²SCAN_as_fractions_of_the_cell": [0.0, 0.0, 0.0], "nearby_atoms_in_r²SCAN_in_Å_from_the_guest_with_x_along_a_and_y_in_the_plane_of_a_and_b": [["As", 0.0, 0.0, 0.0], ["O", 0.0, 2.16, 0.0], ["O", 0.0, 0.0, 2.17], ["O", 0.0, -2.17, 0.0], ["O", 0.0, 0.0, -2.17], ["O", -2.41, 0.0, 0.0], ["O", 2.41, 0.0, 0.0], ["Mg", 2.15, 2.08, 0.0], ["Mg", -2.15, -2.08, 0.0], ["Mg", -2.15, 0.0, -2.08], ["Mg", 0.0, 2.12, -2.12], ["Mg", 2.15, 0.0, 2.08], ["Mg", 0.0, -2.12, 2.12], ["Mg", 2.15, -2.08, 0.0], ["Mg", 0.0, -2.12, -2.12], ["Mg", 2.15, 0.0, -2.08], ["Mg", -2.15, 2.08, 0.0], ["Mg", -2.15, 0.0, 2.08], ["Mg", 0.0, 2.12, 2.12]]}, "notes": {"on all the methods": ["These values are for this defect alone, spread at random, with no clusters or precipitates. The higher concentrations may be far more than the crystal can dissolve.", "Scattering by the defect's spin, or by its hopping between equivalent distortions, is left out.", "Spin–orbit coupling is left out.", "In r²SCAN, the added resistivity at 1e20 per cm³ changes by 0.85% without the finest mesh of wavevectors, by relaxation times, and by 0.59% if the second neighbours' own force constants come from the strain alone.", "The pure crystal's own force constants and scattering rates were calculated once beforehand, in 138 core-hours, which the runs below leave out."], "on PBEsol": ["Left free, it lost some of the symmetry of r²SCAN's structure in the small supercell, but gained under 1 meV by that. The single k-point lacks that symmetry too and is the likely cause, so it was relaxed again with the symmetry held, and that is the structure used."]}, "run_times": ["r²SCAN relaxation in VASP, 3 runs (64 to 216 atoms): 691 to 2,649 s each on 32 vCPUs (AMD EPYC).", "r²SCAN relaxation in VASP (64 atoms): 88 s on 16 vCPUs (Intel Xeon).", "r²SCAN force constants in VASP (64 atoms): 898 s on 16 vCPUs (AMD EPYC).", "the change in the force constants, and the supercell's stability, 8 runs: 1 to 2 s each on 4 vCPUs (AMD EPYC, Intel Xeon).", "r²SCAN force constants in VASP, 3 runs (216 atoms): 1,613 to 3,213 s each on 32 vCPUs (AMD EPYC, Intel Xeon).", "the T-matrix, and the Boltzmann equation in phono3py, 3 runs: 315 to 350 s each on 16 vCPUs (AMD EPYC, Intel Xeon).", "the scattering's phase shifts, for any resonances, 3 runs: 81 to 110 s each on 16 vCPUs (AMD EPYC).", "HSE06 relaxation in VASP (64 atoms): 568 s on 16 vCPUs (AMD EPYC).", "HSE06 single point, with the orbitals' phases, in VASP (64 atoms): 162 s on 16 vCPUs (Intel Xeon).", "HSE06 force constants in VASP (64 atoms): 1,960 s on 16 vCPUs (AMD EPYC).", "PBEsol relaxation in VASP, 2 runs (64 atoms): 115 to 138 s each on 16 vCPUs (AMD EPYC).", "PBEsol force constants in VASP (64 atoms): 403 s on 16 vCPUs (AMD EPYC)."]}